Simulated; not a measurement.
{"property": "energy of a planar fault", "host": "Cu", "host_structure": "fcc", "fault": "coherent twin boundary on (1 1 1)", "condition": "−2% of biaxial strain", "series": ["The coherent twin boundary on (1 1 1) in fcc Cu, by biaxial strain"], "definition": "The energy is the excess over the perfect crystal, for each unit of the fault's area. The strain lies in the fault's plane, and the crystal is free along the normal.", "method": "r²SCAN, with plane waves and PAW, in a periodic cell of 16 atoms with no vacuum, and two boundaries in its 34 Å. The stacking defines the structure, so none was searched for. The atoms and the cell relaxed along the normal, keeping the threefold symmetry. The plane waves faded out smoothly about a cutoff of 450 eV, with Gaussian smearing of 0.2 eV, and energies are taken to zero width. It was relaxed on 25×25×2 k-points, and its energy is on 45×45×4. The DFT code's search for lower electronic states ran on each final structure, on the coarser mesh, and included magnetic ones. PBEsol, RPBE and LDA repeated it as single points on r²SCAN's structures, at 360, 360 and 360 eV. The structures were scaled by 0.997 for PBEsol, 1.027 for RPBE and 0.984 for LDA, which brings the pure host to that functional's own volume. There is no spin–orbit coupling, and no vibration or temperature. Neighbours are listed out to 3.08 Å, or to 1.22 times the nearest one's distance if that is more.", "known_errors": "Against measured intrinsic faults in eight fcc metals, three of them from compilations, the median error was 7% (11 mJ/m²) in r²SCAN, 9% in PBEsol and 21% in RPBE. Other stackings weren't checked, nor any hcp metal but Co. Cells half as long again moved 14 faults' energies by 1.2 mJ/m² (0.5%) on average, and at most by 9 (2.5%). A metal's expansion is an estimate, corrected by the finer mesh's stress and a guessed stiffness, and can differ by 0.05 Å from its relaxed structure's. The effect of strain or of carriers hasn't been checked against measurements.", "fault_energy_mJ_per_m2": {"r2SCAN": 21.2, "PBEsol": 18.9, "RPBE": 17.5, "LDA": 19.5}, "agreement": "The methods agree on the sign. They span 3.7, or 19% of their mean size.", "at_the_fault_r2SCAN": {"energy_for_each_cell_of_the_plane_meV": 7.0, "area_of_that_cell_ang2": 5.32, "on_the_coarser_mesh_mJ_per_m2": 27.2, "expansion_along_the_normal_ang": 0.0, "layers_by_cubic_or_hexagonal_stacking": "cccchccccccchccc", "nearest_inequivalent_atoms": [{"element": "Cu", "height_ang": -4.19, "stacking": "cubic", "neighbours_ang": "6 Cu at 2.478, 6 Cu at 2.535", "bader_charge_e": 0.0}, {"element": "Cu", "height_ang": -2.1, "stacking": "cubic", "neighbours_ang": "6 Cu at 2.478, 6 Cu at 2.537", "bader_charge_e": 0.0}, {"element": "Cu", "height_ang": 0.0, "stacking": "hexagonal", "neighbours_ang": "6 Cu at 2.478, 6 Cu at 2.539", "bader_charge_e": 0.0}]}, "perfect_crystal_r2SCAN": {"space_group": "Fm-3m (225)", "unstrained_cell_to_which_the_indices_refer": {"a_ang": 3.576, "b_ang": 3.576, "c_ang": 3.576, "alpha": 90.0, "beta": 90.0, "gamma": 90.0}, "bulk_modulus_at_fixed_shape_and_sites_GPa": 162, "stress_xx_yy_zz_GPa_tension_positive": [-7.2, -7.2, 0.0], "atoms": [{"element": "Cu", "neighbours_ang": "6 Cu at 2.478, 6 Cu at 2.536", "bader_charge_e": 0.0}]}, "structure_r2SCAN": {"space_group": "P6_3/mmc (194)", "cell_ang": [[2.478, 0.0, 0.0], [1.239, 2.146, 0.0], [0.0, 0.0, 33.513]], "atoms_ang": ["Cu 0.000 0.000 -0.005", "Cu 2.478 1.431 2.088", "Cu 1.239 0.715 4.182", "Cu 0.000 0.000 6.275", "Cu 2.478 1.431 8.373", "Cu 0.000 0.000 10.471", "Cu 1.239 0.715 12.563", "Cu 2.478 1.431 14.657", "Cu 0.000 0.000 16.751", "Cu 1.239 0.715 18.845", "Cu 2.478 1.431 20.939", "Cu 0.000 0.000 23.032", "Cu 1.239 0.715 25.129", "Cu 0.000 0.000 27.227", "Cu 2.478 1.431 29.320", "Cu 1.239 0.715 31.414"]}, "run_times": ["r²SCAN relaxation of the perfect crystal, in the DFT code (1 atoms): 12 s on 8 vCPUs (AMD EPYC).", "r²SCAN relaxation of a fault, with single points of it and of the perfect crystal, in the DFT code, in which at least one calculation stopped for want of memory (16 atoms): 575 s on 16 vCPUs (AMD EPYC).", "PBEsol search for the perfect crystal's volume, in the DFT code (1 atoms): 4 s on 8 vCPUs (AMD EPYC).", "PBEsol single points on r²SCAN's structures, in the DFT code (16 atoms): 142 s on 16 vCPUs (AMD EPYC).", "RPBE search for the perfect crystal's volume, in the DFT code (1 atoms): 6 s on 8 vCPUs (AMD EPYC).", "RPBE single points on r²SCAN's structures, in the DFT code (16 atoms): 178 s on 16 vCPUs (AMD EPYC).", "LDA search for the perfect crystal's volume, in the DFT code (1 atoms): 4 s on 8 vCPUs (AMD EPYC).", "LDA single points on r²SCAN's structures, in the DFT code (16 atoms): 134 s on 16 vCPUs (AMD EPYC)."]}